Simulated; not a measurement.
{"material": "Ru(0001) on TaSi₂(11−21) (C40 structure)", "family": "metal films on ceramics with which they would react", "design": {"metal": "Ru(0001)", "substrate": "TaSi2(11-21)"}, "interface": "Ru(0001) on TaSi₂(11−21) (C40 structure)", "metal_structure": "hcp", "model": "A clean film on a clean face, at 0 K. It is strained to a common cell with at least six of its atoms to a layer, and never to a smaller one or a multiple of that, even where the two lattices match, so it usually meets the face at many different sites. The work of adhesion is the work to part them, or twice the metal's surface energy if that is less. The contact angle follows from it by the Young–Dupré equation.", "method": "r²SCAN+rVV10 with PAW at 450 eV, in the DFT code. The learned potential PET-MAD searched for the face's reconstruction and the film's placing, and DFT relaxed the lowest that it found, with the ceramic's lower half held and the film's outer layers rigid. There is no dipole correction. Each material's crystal and surface energy, and an insulator's band edges, were calculated once beforehand, and aren't among this design's timed runs.", "check_against_measurements": {"summary": "This method failed its check. On 45 pairs that would react, changes in the work of adhesion were 1.3 J/m² from those of liquid drops, mostly read at second hand, where 0.45 was allowed and predicting none gives 0.94. Under half of the large changes had the right sign. The drops' works were divided by 0.78, for temperature. A real drop lies on the products of its reaction, while this film lies on the unreacted crystal. The angle was not scored, and the height and any barrier are unchecked.", "properties": {}}, "work_of_adhesion_J_per_m2": 5.23, "work_to_part_J_per_m2": 5.23, "work_to_part_before_sides_relax_J_per_m2": 5.78, "work_to_part_by_PET_MAD_J_per_m2": 4.51, "given_back_as_sides_relax_J_per_m2": {"film": 0.42, "ceramic": 0.13}, "contact_angle_degrees": 52, "metal_surface_energy_J_per_m2": 3.24, "ceramic_surface_energy_mean_of_both_faces_J_per_m2": 2.35, "first_layer_above_highest_ceramic_atom_angstrom": 1.79, "first_layer_to_nearest_ceramic_atom": {"Ru–Si": {"least_angstrom": 2.38, "mean_angstrom": 2.49, "film_atoms": 9, "film_atoms_near_the_least": 8, "near_means_within_angstrom": 0.35}, "Ru–Ta": {"least_angstrom": 2.62, "mean_angstrom": 2.9, "film_atoms": 9, "film_atoms_near_the_least": 7, "near_means_within_angstrom": 0.35}}, "in_the_top_angstrom_of_a_cell_of_the_bare_face": "6 Si and 3 Ta", "area_angstrom2": 57.6, "film_principal_strains": [0.0209, -0.004], "angle_as_laid_between_film_shortest_in_plane_bond_and_face_shortest_repeat_degrees": 0.0, "k_mesh": [4, 4, 1], "crystals": ["TaSi₂ is indexed in P6422, with a = 4.767 Å, c = 6.556 Å, as DFT relaxed it. It started from the Crystallography Open Database's entry 1532207, which PET-MAD relaxed first."], "structure_relaxed_by_PET_MAD": {"cell_angstrom": [[3.901, 7.105, 0.0], [-8.105, 0.0, 0.0], [0.0, 0.0, 26.704]], "elements": ["Si", "Ta", "Si", "Ta", "Si", "Si", "Si", "Ta", "Si", "Si", "Ta", "Si", "Ta", "Si", "Si", "Si", "Ta", "Si", "Si", "Ta", "Si", "Ta", "Si", "Si", "Si", "Ta", "Si", "Si", "Ta", "Si", "Ta", "Si", "Si", "Si", "Ta", "Si", "Ru", "Ru", "Ru", "Ru", "Ru", "Ru", "Ru", "Ru", "Ru", "Ru", "Ru", "Ru", "Ru", "Ru", "Ru", "Ru", "Ru", "Ru", "Ru", "Ru", "Ru", "Ru", "Ru", "Ru", "Ru", "Ru", "Ru", "Ru", "Ru", "Ru", "Ru", "Ru", "Ru", "Ru", "Ru", "Ru"], "positions_angstrom": [[-1.431, 4.74, 5.5], [0.03, 2.428, 5.718], [-6.653, 0.162, 5.658], [1.06, 5.326, 5.982], [-4.109, 0.518, 5.812], [-5.607, 3.129, 5.872], [-2.431, 2.537, 6.167], [-3.832, 4.926, 6.389], [-1.007, 0.098, 6.205], [-6.672, 1.582, 7.733], [-1.391, 6.362, 7.795], [-0.016, 4.035, 7.862], [-4.177, 2.273, 8.046], [1.133, 6.946, 8.087], [2.431, 4.708, 8.165], [-3.903, 6.522, 8.469], [-1.067, 1.767, 8.523], [-2.434, 4.117, 8.577], [0.026, 5.592, 9.981], [1.41, 3.24, 10.064], [-5.282, 0.926, 10.049], [2.473, 6.242, 10.422], [-4.191, 3.821, 10.396], [-2.85, 1.543, 10.361], [-1.104, 3.413, 10.667], [-2.45, 5.741, 10.732], [0.377, 0.947, 10.797], [-5.254, 2.458, 12.348], [-3.898, 0.166, 12.271], [1.401, 5.057, 12.542], [-2.769, 3.008, 12.6], [-4.181, 5.397, 12.629], [-1.343, 0.562, 12.8], [-6.475, 0.279, 12.93], [0.31, 2.681, 12.793], [-1.136, 5.008, 12.994], [-5.423, 8.995, 14.841], [0.014, 8.917, 14.811], [-6.722, 6.579, 14.748], [-2.658, 8.913, 14.928], [-1.263, 6.587, 14.825], [-4.065, 11.336, 14.95], [-4.034, 6.596, 14.711], [1.306, 11.352, 14.902], [-1.393, 11.192, 14.273], [1.334, 9.756, 16.945], [-1.322, 9.778, 16.925], [0.078, 7.371, 16.934], [-4.036, 9.735, 16.968], [-2.657, 7.344, 16.954], [2.657, 12.128, 16.988], [-5.356, 7.363, 16.918], [-0.091, 12.129, 16.918], [-2.695, 12.12, 16.942], [-5.388, 8.95, 19.076], [0.015, 8.95, 19.076], [-6.688, 6.582, 19.076], [-2.686, 8.95, 19.076], [-1.285, 6.582, 19.076], [-4.088, 11.319, 19.076], [-3.987, 6.582, 19.076], [1.316, 11.319, 19.076], [-1.386, 11.319, 19.076], [1.349, 9.74, 21.204], [-1.352, 9.74, 21.204], [0.049, 7.371, 21.204], [-4.054, 9.74, 21.204], [-2.653, 7.371, 21.204], [2.65, 12.108, 21.204], [-5.354, 7.371, 21.204], [-0.052, 12.108, 21.204], [-2.754, 12.108, 21.204]]}, "structure_relaxed_by_DFT": {"cell_angstrom": [[3.901, 7.105, 0.0], [-8.105, 0.0, 0.0], [0.0, 0.0, 26.704]], "elements": ["Si", "Ta", "Si", "Ta", "Si", "Si", "Si", "Ta", "Si", "Si", "Ta", "Si", "Ta", "Si", "Si", "Si", "Ta", "Si", "Si", "Ta", "Si", "Ta", "Si", "Si", "Si", "Ta", "Si", "Si", "Ta", "Si", "Ta", "Si", "Si", "Si", "Ta", "Si", "Ru", "Ru", "Ru", "Ru", "Ru", "Ru", "Ru", "Ru", "Ru", "Ru", "Ru", "Ru", "Ru", "Ru", "Ru", "Ru", "Ru", "Ru", "Ru", "Ru", "Ru", "Ru", "Ru", "Ru", "Ru", "Ru", "Ru", "Ru", "Ru", "Ru", "Ru", "Ru", "Ru", "Ru", "Ru", "Ru"], "positions_angstrom": [[-1.431, 4.74, 5.5], [0.03, 2.428, 5.718], [-6.653, 0.162, 5.658], [1.06, 5.326, 5.982], [-4.109, 0.518, 5.812], [-5.607, 3.129, 5.872], [-2.431, 2.537, 6.167], [-3.832, 4.926, 6.389], [-1.007, 0.098, 6.205], [-6.672, 1.582, 7.733], [-1.391, 6.362, 7.795], [-0.016, 4.035, 7.862], [-4.177, 2.273, 8.046], [1.133, 6.946, 8.087], [2.431, 4.708, 8.165], [-3.903, 6.522, 8.469], [-1.067, 1.767, 8.523], [-2.434, 4.117, 8.577], [0.021, 5.609, 9.986], [1.416, 3.259, 10.096], [-5.265, 0.918, 10.061], [2.484, 6.217, 10.454], [-4.179, 3.794, 10.406], [-2.844, 1.548, 10.391], [-1.104, 3.403, 10.649], [-2.459, 5.738, 10.735], [0.374, 0.951, 10.797], [-5.246, 2.438, 12.452], [-3.902, 0.14, 12.272], [1.428, 5.031, 12.586], [-2.766, 3.051, 12.587], [-4.176, 5.415, 12.66], [-1.372, 0.578, 12.788], [-6.472, 0.272, 12.921], [0.294, 2.671, 12.766], [-1.126, 5.01, 12.996], [-5.404, 8.995, 14.844], [0.037, 8.905, 14.772], [-6.703, 6.594, 14.764], [-2.654, 8.94, 14.904], [-1.234, 6.592, 14.843], [-4.05, 11.315, 14.919], [-4.002, 6.602, 14.742], [1.338, 11.348, 14.911], [-1.347, 11.244, 14.358], [1.355, 9.751, 16.958], [-1.304, 9.758, 16.929], [0.099, 7.377, 16.937], [-4.021, 9.736, 16.964], [-2.64, 7.368, 16.95], [2.681, 12.114, 16.98], [-5.336, 7.365, 16.92], [-0.055, 12.12, 16.923], [-2.686, 12.112, 16.934], [-5.368, 8.948, 19.032], [0.035, 8.948, 19.032], [-6.669, 6.579, 19.032], [-2.667, 8.948, 19.032], [-1.265, 6.579, 19.032], [-4.068, 11.316, 19.032], [-3.967, 6.579, 19.032], [1.335, 11.316, 19.032], [-1.366, 11.316, 19.032], [1.369, 9.737, 21.16], [-1.333, 9.737, 21.16], [0.069, 7.369, 21.16], [-4.034, 9.737, 21.16], [-2.633, 7.369, 21.16], [2.669, 12.105, 21.16], [-5.335, 7.369, 21.16], [-0.032, 12.105, 21.16], [-2.734, 12.105, 21.16]]}, "notes_on_the_results": {"warnings": ["The ceramic itself would cleave for less than the work of adhesion, at 4.70 J/m².", "By PET-MAD's energies of known phases, these two would react, by 0.34 eV an atom. This is their contact before any new phase has grown."]}, "run_times": ["search of a film's placings with PET-MAD (72 atoms): 89 s on 16 vCPUs (AMD EPYC).", "r²SCAN+rVV10 relaxation of a slab, 5 runs (36 to 72 atoms): 45 to 351 s each on 16 vCPUs (AMD EPYC, Intel Xeon)."]}